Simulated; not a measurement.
{"formula": "Sc2Mn4Ga3C3", "space_group": "C2/c", "property": "electric field gradients and quadrupole couplings", "method": {"name": "r²SCAN", "program": "dft", "known_error": "In our tests on 74 crystals, none a known magnet or with a U, 83 quadrupole couplings lay typically 10% from the measured ones, but small ones can be far off, and in four salts with nearly degenerate d orbitals Fe's Mössbauer splittings were mostly 1.6 to 3 times too large."}, "notes": ["The gradients are for atoms at rest. Vzz is the tensor's principal value of largest size. A coupling is the size of eQVzz/h, for the isotope's tabulated quadrupole moment Q (Stone, IAEA, INDC(NDS)-0833, 2021). A site's number counts its element's sites in the structure's order.", "The remaining notes are on the crystal's structure and ground state.", "r²SCAN can give a metal moments that are too large, or that the real one lacks, and can choose the wrong order."], "caution": "Some of these results are doubtful; see the notes after them.", "values": {"sites": {"Sc": {"Vzz_1e21_V_per_m2": -1.14, "asymmetry": 0.3, "isotope": "45Sc", "quadrupole_coupling_size_MHz": 6.07, "highest_NQR_line_MHz": 1.29}, "Mn1": {"Vzz_1e21_V_per_m2": -1.63, "asymmetry": 0.54, "isotope": "55Mn", "quadrupole_coupling_size_MHz": 13.0, "highest_NQR_line_MHz": 3.71}, "Mn2": {"Vzz_1e21_V_per_m2": -1.88, "asymmetry": 0.46, "isotope": "55Mn", "quadrupole_coupling_size_MHz": 15.0, "highest_NQR_line_MHz": 4.32}, "Ga1": {"Vzz_1e21_V_per_m2": -5.69, "asymmetry": 0.2, "Vzz_axis": "at 88° to its shortest bond (to Ga)", "isotope": "69Ga", "quadrupole_coupling_size_MHz": 23.5, "highest_NQR_line_MHz": 11.8}, "Ga2": {"Vzz_1e21_V_per_m2": -6.34, "asymmetry": 0.07, "Vzz_axis": "at 89° to its shortest bond (to Ga)", "isotope": "69Ga", "quadrupole_coupling_size_MHz": 26.2, "highest_NQR_line_MHz": 13.1}, "C1": {"Vzz_1e21_V_per_m2": 0.59, "asymmetry": 0.86}, "C2": {"Vzz_1e21_V_per_m2": 0.63, "asymmetry": 0.65}}}, "structure": {"cell": {"a": 9.025, "b": 5.211, "c": 13.058, "beta": 103.42}, "sites": [["Sc", "8f", 0.0432, 0.0813, 0.8874], ["Mn", "8f", 0.1088, 0.4088, 0.0762], ["Mn", "8f", 0.2286, 0.4206, 0.4238], ["Ga", "4e", 0, 0.4437, 0.25], ["Ga", "8f", 0.236, 0.1516, 0.2503], ["C", "4c", 0.25, 0.25, 0], ["C", "8f", 0.0875, 0.2623, 0.4998]], "relaxed_in": "r²SCAN", "starting_structure": "a calculated one from the Open Quantum Materials Database"}, "ground_state": {"method": "r²SCAN", "program": "dft", "energy_above_hull_meV_per_atom": 0, "magnetic_order": "ferrimagnetic"}, "notes_on_the_results": {"notes": ["By Löwdin's projections, Ga1's p orbital along the axis of Vzz holds 0.99 electrons, and the two across it 0.79 each on average; Ga2's p orbital along the axis of Vzz holds 1.01 electrons, and the two across it 0.79 each on average. These counts move charge from anions to cations, so they compare only between sites with like neighbours, and to about 0.03 electron. In our tests such counts followed large changes of a gradient, but not always those of about 10%.", "At Sc, Mn1, Mn2, C1 and C2, a coarser mesh of k-points may change the gradient by up to a quarter, or by 0.04 × 10²¹ V/m² where it is small.", "The gradients are those of the magnetic state, whose order, uneven filling of the orbitals or slight distortion can give a site a gradient or an asymmetry that the structure's symmetry forbids. Where it makes a site's atoms differ, the largest is given. Vzz runs from −1.14 to −0.53 at Sc, from −1.63 to −1.16 at Mn1 and from −1.88 to −1.22 at Mn2. An NQR line leaves out the hyperfine field of that order, which would split it.", "Where the asymmetry is near 1, Vzz's sign and axis say little.", "The remaining notes are on the crystal's structure and ground state.", "In its magnetic order, a distortion shifts atoms by up to 0.06 Å, which is averaged out in the structure that is given."]}, "run_times": {"this_property": ["r²SCAN single point with electric field gradients, 2 runs (24 atoms, spin-polarised): 3.0 min (300 k-points) and 5.1 min (720 k-points) on 16 vCPUs (AMD EPYC).", "r²SCAN single point (24 atoms, 300 k-points, spin-polarised): 4.2 min on 16 vCPUs (AMD EPYC).", "Together these used 3.3 vCPU-hours."]}}